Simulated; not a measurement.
{"formula": "LaCoGe3", "space_group": "I4mm", "property": "optical response and colour of a metal", "method": {"name": "r²SCAN", "program": "dft", "known_error": "In our tests on 21 metals, its reflectance near 633 nm missed the measured one by 4 percentage points in the median, but by 19 to 28 in copper, TiN and AuAl₂, and in an earlier test by 38 in VN."}, "notes": ["The spectrum is that of independent particles, without local fields or spin–orbit coupling. The free electrons' damping isn't calculated, but taken as 0.1 eV. The transitions between bands are smeared by 0.1 eV, and their lifetimes, which would smooth peaks and dips, are left out.", "A reflectance is a flat surface's at normal incidence, and the colour is that of its mirror reflection in daylight. They and ε are means over polarisations. The film is free-standing and has that mean ε, and the sunlight is AM1.5G. The sphere is far smaller than the wavelength, and a value for a range is a mean over photon energy.", "r²SCAN misplaces the f levels of La, so the transitions from or to them are unreliable.", "The lowest plasmon is taken as the first energy at which ε₁ rises through zero with an ε₂ under 2, or under 5 if that zero is sharp. The strongest peak of energy loss can lie far higher. Over 8 eV ε₁ often grazes zero, so the plasmon can be many eV wide, and another zero could have counted. Its energy hasn't been tested against measurement."], "structure": {"cell": {"a": 4.342, "c": 9.855}, "sites": [["La", "2a", 0, 0, 0], ["Co", "2a", 0, 0, 0.334], ["Ge", "2a", 0, 0, 0.5668], ["Ge", "4b", 0, 0.5, 0.2415]], "relaxed_in": "r²SCAN", "starting_structure": "a measured one from the Crystallography Open Database"}, "values": {"unscreened_plasma_energy_of_free_electrons_eV": 3.5, "least_unscreened_plasma_energy_over_polarisations_eV": 3.42, "polarisation_of_plasmon_and_onset": "none, as they are those of the mean ε", "lowest_plasmon_eV": 15.71, "interband_onset_eV": null, "reflectance_percent": {"450 nm": 49, "550 nm": 57, "633 nm": 58, "650 nm": 57}, "permittivity_at_633_nm": {"ε1": 3.1, "ε2": 29}, "interband_ε2": {"0.5 eV": 45, "0.75 eV": 31, "1 eV": 18, "1.25 eV": 39, "1.5 eV": 33, "2 eV": 28, "3 eV": 17, "5 eV": 12}, "colour_CIELAB": {"L*": 80, "a*": -1, "b*": 7, "C*": 7}, "sunlight_absorbed_by_an_opaque_piece_percent": 44, "daylight_through_a_10_nm_film_percent": 18, "width_of_hyperbolic_range_eV": 0.0, "absorption_of_a_small_sphere_in_water_um2_per_um3": {"400 to 700 nm": 12, "700 to 1350 nm": 3.7}, "mean_interband_ε2_from_800_to_2500_nm": 33}, "ground_state": {"method": "r²SCAN", "program": "dft", "energy_above_hull_meV_per_atom": 0, "magnetic_order": "none"}, "notes_on_the_results": {"notes": ["The free electrons' plasma energy is 3.50 eV (3.4 across c and 3.7 along c). The mean ε₁ first rises through zero at 0.81 eV, but with an ε₂ of 28 that is too damped to count as a plasmon. The lowest zero that is sharp, or has little loss, is the plasmon at 15.71 eV.", "Up to 8 eV, the mean ε₂ of the transitions between bands has local peaks of 46 at 0.5 eV and 41 at 1.3 eV. It is already over 1 at 0.3 eV, the lowest energy that is looked at, so no onset is given. A clear window, in which it stays under 1 just above the plasmon, is looked for only where the plasmon lies under 5 eV.", "The absorption of a small sphere of it in water has no strong, clear peak between 0.5 and 5 eV, but rises to 44 μm² per μm³ by 5 eV. The sphere's plasmon needs ε₁ near −3.5 and a small ε₂.", "From 2.43 eV to 2.64 eV, ε₁ is negative for one polarisation and positive for another, and that is the widest of several such stretches. But to count as hyperbolic it has to be larger in size than ε₂ in both, and no such range is 0.05 eV wide. Within that stretch it comes nearest at 2.59 eV, where ε is 1.5 + 18i across c and −1.3 + 14i along c."]}, "run_times": {"this_property": ["r²SCAN single point with independent-particle optics (5 atoms, 600 k-points, 45 empty bands): 4.8 min on 4 vCPUs (AMD EPYC)."]}}